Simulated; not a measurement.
{"formula": "AlPSe3S", "space_group": "P1", "property": "band gap under pressure", "method": {"name": "r²SCAN+rVV10, from cells of slightly less and more volume with the shape and atoms relaxed, at 0 K", "program": "dft", "known_error": "In our tests of r²SCAN on nine mostly stiff crystals without moments, the gap's dE/d ln V was on average 1.0 eV from the measured one and its dE/dP 7 meV per GPa, though a soft crystal's error per GPa can be many times that."}, "notes": ["The remaining notes are on the crystal's structure and ground state.", "The gap in r²SCAN+rVV10 is typically 20 to 30% too narrow, by our tests."], "caution": "Some of these results are doubtful; see the notes after them.", "values": {"gap_slope_with_pressure_meV_per_GPa": -122, "gap_slope_with_log_volume_eV": 3.11, "least_direct_gap_slope_with_log_volume_eV": 0.3, "hydrostatic_bulk_modulus_GPa": 25.5}, "structure": {"cell": {"a": 5.702, "b": 5.777, "c": 6.046, "alpha": 61.62, "beta": 62.71, "gamma": 89.98}, "sites": [["Al", "1a", 0, 0, 0], ["P", "1a", 0.7586, 0.2483, 0.5092], ["Se", "1a", 0.1214, 0.15, 0.2512], ["Se", "1a", 0.4078, 0.8831, 0.7613], ["Se", "1a", 0.6384, 0.5947, 0.2528], ["S", "1a", 0.8548, 0.3444, 0.7506]], "relaxed_in": "r²SCAN+rVV10", "starting_structure": "a calculated one from the Open Quantum Materials Database"}, "ground_state": {"method": "r²SCAN+rVV10", "program": "dft", "energy_above_hull_meV_per_atom": 10, "band_gap_eV": 1.71, "magnetic_order": "none"}, "notes_on_the_results": {"notes": ["With 2% less and more volume (steps of 0.02 in ln V), and the shape and atoms relaxed, the pressure changes by +0.54 and −0.48 GPa, which is a bulk modulus of 25.5 GPa. Each 1% of volume changes a by 0.48%, b by 0.56% and c by 0.18%, and the angles too.", "The r²SCAN+rVV10 gap changes by −63 meV when squeezed and by +62 meV when stretched, so dE/d ln V is 3.11 eV and dE/dP is −121.9 meV per GPa.", "The least direct gap changes by −6 meV when squeezed and by +6 meV when stretched, so its dE/d ln V is 0.30 eV and its dE/dP is −11.7 meV per GPa.", "A slope of under 1 eV in the volume is within the method's error, so even its sign is unsure."]}, "run_times": {"this_property": ["r²SCAN+rVV10 relaxation in a fixed cell, 11 runs (6 atoms, 294 k-points): from 22 s (3 steps) to 1.8 min (6 steps) on 16 vCPUs, summing to 7.5 min.", "r²SCAN+rVV10 single point with band energies, 3 runs (6 atoms, 4×4×4 k-mesh, bands at 120 k-points): 23 s each on 4 vCPUs (AMD EPYC), summing to 69 s.", "Together these used 2.1 vCPU-hours."]}}